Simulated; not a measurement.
{"formula": "SrZnO2", "space_group": "Pna2_1", "property": "dielectric response", "method": {"name": "r²SCAN perturbation theory, at 0 K", "program": "dft", "known_error": "In our tests against measurements, in r²SCAN, electronic permittivities of main-group and closed-shell compounds were typically 4% too high (65 crystals), and static ones under 20 were 4% off (85, mostly measured at room temperature)."}, "notes": ["The indices and the reflectance, at normal incidence, hold well below the gap and above the vibrations, and the polarisability is by Clausius and Mossotti's relation. A single permittivity is a mean over directions, and the single index and the reflectance follow from the mean electronic permittivity. The principal indices are listed lowest first, and the birefringence is their spread.", "Tensors have x along a and y in the plane of a and b, and a Born tensor is that of the atom at its site's listed position, with a row for each direction of the field. An element's sites are numbered in the structure's order.", "The listed frequencies are harmonic, at Γ and transverse, with each degenerate set given once. Stability away from Γ wasn't calculated.", "The static permittivity is for a cell that keeps its shape, so it leaves out any part from a piezoelectric strain.", "The remaining notes are on the crystal's structure and ground state.", "The gap of an oxide of Zn, Cd, In or tetravalent Sn in r²SCAN is often half the real one."], "values": {"static_permittivity": 9.14, "electronic_permittivity": 3.6, "ionic_permittivity": 5.54, "refractive_index": 1.9, "principal_refractive_indices": [1.876, 1.882, 1.934], "birefringence": 0.058, "reflectance_below_the_gap": 0.096, "electronic_polarisability_Å3_per_formula_unit": 6.96, "static_permittivity_tensor": [[8.98, 0, 0], [0, 8.1, 0], [0, 0, 10.3]], "electronic_permittivity_tensor": [[3.74, 0, 0], [0, 3.54, 0], [0, 0, 3.52]], "born_charges_e": [{"site": "Sr", "mean": 2.36, "tensor": [[2.37, 0.01, -0.04], [-0.09, 2.34, -0.1], [-0.07, -0.12, 2.38]]}, {"site": "Zn", "mean": 1.93, "tensor": [[2.06, -0.16, -0.05], [0.03, 1.88, -0.01], [-0.04, 0.14, 1.84]]}, {"site": "O1", "mean": -2.13, "tensor": [[-1.99, -0.02, 0.02], [-0.09, -2.17, 0.14], [0.07, 0.18, -2.24]]}, {"site": "O2", "mean": -2.15, "tensor": [[-2.44, 0.04, 0.01], [0.19, -2.04, -0.08], [0.01, -0.14, -1.98]]}], "infrared_active_frequencies_cm-1": [60, 71, 100, 113, 115, 127, 135, 151, 155, 163, 178, 209, 211, 220, 226, 268, 278, 291, 331, 334, 343, 348, 353, 371, 402, 418, 430, 440, 449, 461, 509, 573, 573], "permittivity_that_each_adds": [0.09, 0.14, 0.01, 0.02, 0.0, 0.02, 0.0, 0.39, 0.0, 0.06, 0.01, 0.22, 0.07, 0.06, 0.01, 0.9, 0.12, 0.11, 0.46, 0.03, 1.41, 0.1, 0.21, 0.71, 0.1, 0.06, 0.0, 0.02, 0.06, 0.06, 0.08, 0.02, 0.0], "other_optical_frequencies_cm-1": [55, 95, 126, 160, 187, 212, 261, 343, 369, 415, 497, 525], "highest_polar_longitudinal_frequency_cm-1": 587}, "structure": {"cell": {"a": 6.274, "b": 7.218, "c": 5.542}, "sites": [["Sr", "4a", 0.1265, 0.1138, 0], ["Zn", "4a", 0.0728, 0.6309, 0.013], ["O", "4a", 0.0185, 0.5996, 0.3608], ["O", "4a", 0.1132, 0.1506, 0.4434]], "relaxed_in": "r²SCAN", "starting_structure": "a calculated one from the Alexandria database"}, "ground_state": {"method": "r²SCAN", "program": "dft", "energy_above_hull_meV_per_atom": 87, "magnetic_order": "none"}, "notes_on_the_results": {"notes": ["Of the 5.54 that the ions add to the mean permittivity, 1.41 comes from the vibration at 343 cm⁻¹ (kinetic energy 83% O), 0.90 from that at 268 cm⁻¹ (84% O) and 0.71 from that at 371 cm⁻¹ (82% O and 15% Zn). The lowest vibration that adds 0.1 or more is at 71 cm⁻¹ (83% Sr and 15% O), and adds 0.14. The polar vibrations' mean frequency, weighted by what each adds and taken over inverse squares, is 234 cm⁻¹. That leaves out those under 71 cm⁻¹, which together add only 0.09.", "The lowest optical vibration's kinetic energy is 56% Sr, 28% Zn and 16% O, and the highest one's 95% O.", "The remaining notes are on the crystal's structure and ground state.", "The crystal lies 87 meV per atom above another structure of this formula, a measured one (COD 1540012) in space group Pnma."]}, "run_times": {"this_property": ["r²SCAN DFPT Γ-point phonons, permittivity and Born charges with their ground state (16 atoms, 72 k-points, further k-points of its own for the field's response): 71 s on 16 vCPUs (AMD EPYC)."]}}